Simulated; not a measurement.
{"formula": "Pd12Ga3Sb", "space_group": "P4/mmm", "property": "Mössbauer parameters", "of": {"nucleus": "121Sb"}, "method": {"name": "r²SCAN", "program": "dft", "known_error": "In our tests its isomer shifts missed 16 measured ones by 0.5 mm/s on average, and its quadrupole couplings missed 83 measured ones of various elements, three of them Sb's, by 10% in the median."}, "notes": ["The parameters are for atoms at rest. Velocities are for the γ ray of 37.13 keV. The coupling is eQVzz, for the ground level's tabulated quadrupole moment Q of −543 mb (Stone, IAEA, INDC(NDS)-0833, 2021).", "The isomer shift is against InSb, from the density at the nucleus by a straight line that is fitted to the measured shifts of 16 sites. In our tests that line put InSb itself at +0.47 mm/s, and not at zero. How well it ranks similar crystals hasn't been tested.", "Spin–orbit coupling is left out, which can move the gradients at and beside Sb. In our tests it moved some heavy elements' by next to nothing, and Bi's in Bi₂Se₃ by over half."], "values": {"sites": {"Sb": {"isomer_shift_mm_per_s": 0.29, "quadrupole_coupling_mm_per_s": -1.16, "Vzz_1e21_V_per_m2": 2.65, "asymmetry": 0, "Vzz_axis": "along c"}}}, "structure": {"cell": {"a": 3.931, "c": 15.576}, "sites": [["Pd", "1a", 0, 0, 0], ["Pd", "1b", 0, 0, 0.5], ["Pd", "2g", 0, 0, 0.246], ["Pd", "4i", 0, 0.5, 0.1224], ["Pd", "4i", 0, 0.5, 0.3685], ["Ga", "1c", 0.5, 0.5, 0], ["Ga", "2h", 0.5, 0.5, 0.2419], ["Sb", "1d", 0.5, 0.5, 0.5]], "relaxed_in": "r²SCAN", "starting_structure": "a calculated one from the Alexandria database"}, "ground_state": {"method": "r²SCAN", "program": "dft", "energy_above_hull_meV_per_atom": 50, "magnetic_order": "none"}, "notes_on_the_results": {"notes": ["By Löwdin's projections, Sb's valence shell holds 1.62 s and 3.05 p electrons, of which the p orbital along the axis of Vzz holds 1.00 electrons, and the two across it 1.03 each on average. These counts move charge from anions to cations, so they compare only between sites with like neighbours, and to about 0.03 electron. In our tests an imbalance of under 0.2 electron followed the gradient poorly. In a few test crystals an s electron was worth about −19 mm/s of shift, and a p electron +1."]}, "run_times": {"this_property": ["r²SCAN single point with electric field gradients (16 atoms, 768 k-points): 10 s on 16 vCPUs (AMD EPYC).", "r²SCAN single point with electric field gradients (16 atoms, 392 k-points): 35 s on 4 vCPUs (AMD EPYC).", "r²SCAN single point (16 atoms, 864 k-points): 15 s on 16 vCPUs (AMD EPYC).", "Together these used 9.0 vCPU-minutes."]}}